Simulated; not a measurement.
{"formula": "CrFeNi", "space_group": "I4mm", "property": "Bader charges", "method": {"name": "r²SCAN, with Bader's analysis of the density", "program": "our DFT code", "known_error": "In our tests on over 100 crystals, our DFT code's and VASP's mean charges of an element differed by 0.01 e in the median, and by about 0.3 e at most, in perchlorates, where our DFT code's match a calculation with all the electrons."}, "notes": ["A Bader charge is not an oxidation state: in a salt it's usually smaller, and in an alloy it also counts how the atoms share the space.", "Our own script averages the atoms' charges, and gives any maximum of the density on a bond between two like atoms of a non-metal or metalloid to those atoms.", "Electrons between the atoms, as in an electride, count as an atom's unless the density has a maximum there.", "The remaining notes are on the crystal's structure and ground state.", "r²SCAN puts the magnetic metals Cr, Fe and Co too low in energy beside many of their compounds, so one that has been made can seem unstable, most of all where that element is among its competing phases.", "r²SCAN can give a metal moments that are too large, or that the real one lacks, and can choose the wrong order."], "caution": "The crystal's structure or ground state is in some doubt; see the notes after the results.", "structure": {"cell": {"a": 2.993, "c": 7.957}, "sites": [["Cr", "2a", 0, 0, 0], ["Fe", "2a", 0, 0, 0.3338], ["Ni", "2a", 0, 0, 0.6663]], "relaxed_in": "r²SCAN", "starting_structure": "a calculated one from the Alexandria database"}, "values": {"mean_charges_e": {"Cr": 0.59, "Fe": 0.03, "Ni": -0.62}, "mean_basin_volumes_Å3": {"Cr": 10.8, "Fe": 12.0, "Ni": 12.9}}, "ground_state": {"method": "r²SCAN", "program": "our DFT code", "energy_above_hull_meV_per_atom": 214, "magnetic_order": "ferrimagnetic"}, "notes_on_the_results": {"notes": ["The remaining notes are on the crystal's structure and ground state.", "The crystal's relaxation moved far from the starting structure."]}, "run_times": {"this_property": ["Our DFT code, r²SCAN single point with Bader charges (3 atoms, 6,561 k-points, spin-polarised): 3.1 min on 4 vCPUs (Intel Xeon)."]}}